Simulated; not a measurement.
{"formula": "CsK2FeCl5", "space_group": "I4/mcm", "property": "band gap", "method": {"name": "HSE06, without phonons or spin–orbit coupling", "program": "dft", "known_error": "In our tests on 44 magnetic insulators of 3d metals, HSE06 missed the measured gap, mostly an edge of absorption, by 0.7 eV on average, and was usually too wide."}, "notes": ["Excitations within a partly filled d shell can absorb light far below this gap.", "Coordinates of k are in the reciprocal axes of the conventional cell.", "The remaining notes are on the crystal's structure and ground state.", "r²SCAN+U+rVV10 can choose the wrong magnetic order, or give one to a crystal that really has none."], "values": {"band_gap_eV": 3.67, "gap_type": "indirect, but nearly direct", "valence_top_at": "zone-boundary point k = (0.5, 0.5, 0)", "conduction_bottom_at": "zone-boundary point k = (0, 0, 1)", "least_direct_gap_eV": 3.69, "least_direct_gap_at": "zone-boundary point k = (0.5, 0.5, 0)", "sizes_of_the_largest_moments_within_atomic_spheres_μB": {"Fe": 3.49}}, "structure": {"cell": {"a": 8.519, "c": 14.246}, "sites": [["Cs", "4a", 0, 0, 0.25], ["K", "8h", 0.1626, 0.6626, 0], ["Fe", "4b", 0, 0.5, 0.25], ["Cl", "4c", 0, 0, 0], ["Cl", "16l", 0.1452, 0.6452, 0.3558]], "relaxed_in": "r²SCAN+U+rVV10 (U = 2.5 eV on Fe)", "starting_structure": "a calculated one from the Alexandria database"}, "ground_state": {"method": "r²SCAN+U+rVV10", "program": "dft", "energy_above_hull_meV_per_atom": 21, "band_gap_eV": 2.95, "magnetic_order": "antiferromagnetic"}, "run_times": {"this_property": ["HSE06 single point with band energies (18 atoms, 16 k-points, bands at 2 k-points, spin-polarised): 80 s on 16 vCPUs (Intel Xeon)."]}}